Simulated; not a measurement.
{"formula": "NiAu2GeO4", "space_group": "P2/m", "property": "phonon spectrum", "method": {"name": "harmonic phonons by finite displacements in r²SCAN+U", "program": "The DFT code for the forces and phonopy 4.13 for the interpolation, with our own scripts for the force constants and sums", "known_error": "In our tests of r²SCAN on magnetic insulators, mostly with a U, the highest optical frequency at Γ, without any longitudinal shift, was typically 1% from the measured one and at worst 35% (17 crystals), and the entropy, which lacks the spins' part, up to 22% too low (4)."}, "notes": ["The force constants are from frozen waves at 12 distinct wavevectors, on a superlattice that is at least 10 Å across.", "The sums over the modes are given whether or not the crystal survives to each temperature, and leave out anharmonicity, thermal expansion and the spins' part.", "An instability between the calculated wavevectors could be missed, as could a weak one to a uniform strain.", "The Debye temperature is that of a Debye spectrum with the same mean frequency, and can lie far from the usual one, which rests on the sound waves.", "Wavevectors q are in the reciprocal axes of the conventional cell.", "The values leave out spin–orbit coupling.", "The remaining notes are on the crystal's structure and ground state.", "The ground state's two gaps alone don't show whether spin–orbit coupling has inverted the bands.", "In our tests on oxides of divalent Mn or Ni, the gap in r²SCAN with a U was mostly too narrow, by up to 1.8 eV.", "r²SCAN+U can choose the wrong magnetic order, or give one to a crystal that really has none."], "caution": "Some of these results are doubtful; see the notes after them.", "values": {"has_imaginary_modes": false, "highest_frequency_cm-1": 722, "optical_frequencies_at_gamma_cm-1": [76, 99, 100, 112, 125, 195, 201, 282, 343, 362, 369, 383, 394, 434, 475, 512, 513, 556, 569, 664, 693], "frequencies_at_zone_boundary_cm-1": {"q = (0, 0, 1/2)": [47, 50, 59, 59, 72, 117, 123, 149, 186, 193, 233, 337, 374, 390, 392, 408, 427, 460, 479, 545, 587, 619, 669, 722], "q = (1/2, 0, 0)": [60, 64, 70, 76, 89, 104, 135, 168, 210, 219, 262, 269, 341, 385, 390, 435, 455, 472, 532, 538, 568, 583, 645, 693], "q = (1/2, 0, 1/2)": [63, 63, 81, 85, 103, 128, 129, 161, 195, 226, 249, 259, 346, 384, 417, 421, 446, 456, 511, 521, 581, 585, 650, 707], "q = (1/2, 1/2, 0)": [71, 78, 119, 120, 128, 128, 174, 190, 200, 216, 327, 363, 367, 416, 417, 426, 456, 488, 492, 533, 592, 607, 631, 639], "q = (1/2, 1/2, 1/2)": [74, 79, 104, 112, 121, 128, 179, 198, 206, 218, 336, 343, 365, 397, 430, 440, 445, 452, 476, 554, 557, 616, 636, 672], "q = (0, 1/2, 0)": [77, 85, 99, 112, 112, 118, 184, 195, 252, 262, 279, 340, 377, 408, 425, 452, 472, 483, 498, 517, 589, 622, 628, 633], "q = (0, 1/2, 1/2)": [79, 87, 108, 109, 122, 126, 180, 190, 251, 251, 282, 339, 370, 384, 442, 450, 451, 475, 514, 525, 551, 607, 639, 670]}, "dispersion_cm-1": {"(ζ, 0, 0)": {"ζ = 0": [0, 0, 0, 76, 99, 100, 112, 125, 195, 201, 282, 343, 362, 369, 383, 394, 434, 475, 512, 513, 556, 569, 664, 693], "ζ = 1/8*": [17, 22, 39, 75, 102, 108, 110, 127, 192, 203, 279, 335, 362, 366, 383, 402, 440, 473, 513, 516, 556, 575, 661, 694], "ζ = 1/4*": [35, 41, 64, 72, 101, 112, 115, 152, 185, 208, 273, 315, 352, 373, 386, 416, 454, 468, 516, 527, 558, 583, 655, 694], "ζ = 3/8*": [53, 54, 68, 80, 89, 110, 126, 175, 192, 211, 267, 287, 344, 382, 389, 428, 460, 468, 523, 539, 561, 586, 648, 694], "ζ = 1/2": [60, 64, 70, 76, 89, 104, 135, 168, 210, 219, 262, 269, 341, 385, 390, 435, 455, 472, 532, 538, 568, 583, 645, 693]}, "(0, ζ, 0)": {"ζ = 0": [0, 0, 0, 76, 99, 100, 112, 125, 195, 201, 282, 343, 362, 369, 383, 394, 434, 475, 512, 513, 556, 569, 664, 693], "ζ = 1/8*": [24, 36, 57, 81, 108, 110, 128, 137, 197, 223, 274, 335, 368, 376, 391, 437, 438, 462, 511, 533, 554, 570, 660, 686], "ζ = 1/4": [53, 57, 85, 94, 104, 117, 154, 191, 207, 252, 273, 318, 380, 384, 402, 450, 453, 493, 510, 529, 576, 580, 648, 671], "ζ = 3/8*": [69, 82, 95, 105, 107, 120, 179, 198, 232, 259, 292, 318, 378, 407, 409, 448, 467, 499, 510, 514, 584, 606, 635, 653], "ζ = 1/2": [77, 85, 99, 112, 112, 118, 184, 195, 252, 262, 279, 340, 377, 408, 425, 452, 472, 483, 498, 517, 589, 622, 628, 633]}, "(0, 0, ζ)": {"ζ = 0": [0, 0, 0, 76, 99, 100, 112, 125, 195, 201, 282, 343, 362, 369, 383, 394, 434, 475, 512, 513, 556, 569, 664, 693], "ζ = 1/8*": [11, 12, 50, 75, 95, 96, 113, 124, 194, 200, 275, 342, 366, 372, 381, 396, 434, 473, 506, 517, 561, 581, 661, 699], "ζ = 1/4*": [24, 24, 74, 85, 86, 94, 117, 123, 194, 196, 259, 340, 376, 377, 380, 401, 431, 468, 494, 527, 571, 608, 655, 711], "ζ = 3/8*": [37, 38, 70, 71, 73, 116, 122, 135, 190, 193, 241, 338, 375, 387, 388, 406, 428, 463, 484, 539, 581, 622, 660, 720], "ζ = 1/2": [47, 50, 59, 59, 72, 117, 123, 149, 186, 193, 233, 337, 374, 390, 392, 408, 427, 460, 479, 545, 587, 619, 669, 722]}}, "density_of_states": {"bin_width_cm-1": 40, "percent_of_modes": [1, 8, 14, 5, 7, 6, 4, 3, 3, 8, 8, 8, 5, 5, 5, 5, 3, 2, 0]}, "mean_frequency_cm-1": 332, "mean_frequency_by_element_cm-1": {"Ni": 241, "Au": 105, "Ge": 267, "O": 485}, "debye_temperature_of_the_mean_frequency_K": 637, "widest_gap_cm-1": 0, "zero_point_energy_meV_per_atom": 61.7, "vibrational_free_energy_meV_per_atom": {"50 K": 61, "100 K": 59, "200 K": 48, "298 K": 29, "600 K": -67, "1000 K": -249}, "vibrational_entropy_J_per_K_mol_atoms": {"50 K": 2.2, "100 K": 6.7, "200 K": 15.1, "298 K": 22.2, "600 K": 37.4, "1000 K": 49.6}, "isochoric_heat_capacity_J_per_K_mol_atoms": {"50 K": 4.3, "100 K": 8.9, "200 K": 15.8, "298 K": 19.5, "600 K": 23.3, "1000 K": 24.3}, "isochoric_specific_heat_at_298_K_J_per_g_K": 0.265, "mean_on_site_force_constant_N_per_m": {"Ni": 229, "Au": 176, "Ge": 368, "O": 236}, "rms_displacement_along_one_axis_at_298_K_Å": null, "rms_displacement_along_one_axis_at_0_K_Å": null, "rms_displacement_by_axis_at_298_K_Å": null}, "structure": {"cell": {"a": 5.226, "b": 2.977, "c": 6.428, "beta": 107.55}, "sites": [["Ni", "1a", 0, 0, 0], ["Au", "1f", 0, 0.5, 0.5], ["Au", "1g", 0.5, 0, 0.5], ["Ge", "1e", 0.5, 0.5, 0], ["O", "2m", 0.4096, 0, 0.161], ["O", "2n", 0.1369, 0.5, 0.8411]], "relaxed_in": "r²SCAN+U (U = 2.4 eV on Ni)", "starting_structure": "a calculated one, made by putting other elements into a structure from the Materials Project or the Crystallography Open Database and relaxing it with the learned potential PET-OMat"}, "ground_state": {"method": "r²SCAN+U", "program": "dft", "energy_above_hull_meV_per_atom": 22, "magnetic_order": "antiferromagnetic"}, "notes_on_the_results": {"notes": ["With so small a gap the electrons are smeared by 0.15 eV, as a metal's are, which can put some of them across it.", "The band gap in r²SCAN+U is too small for Born charges, so the LO–TO splitting is left out near Γ, and the top of each band of modes may be too low. So may the highest frequency, and any gap between the bands may be too wide or not be real.", "No mode is imaginary at the wavevectors that were calculated. Between them the interpolation dips to 20i cm⁻¹ in a few modes, which is probably its own error. Calculated directly at q = (1/4, 0, −1/8), where it gave 20i, the lowest mode is 31 cm⁻¹.", "The zone's boundary is listed only where a wave doubles the cell. The softest mode there has 40% of its kinetic energy on Ge, 31% on Ni and 29% on O, and moves the atoms mostly along b.", "The spectrum has no gap wider than 6 cm⁻¹.", "The displacements are unsettled and may be far off, and the sums at 50 to 200 K are less sure than the rest, since they rest on the longest waves, which the interpolation makes too soft.", "The forces are those of its calculated antiferromagnetic order at 0 K.", "The dispersion's lines are in the reciprocal axes of the conventional cell, and run from Γ up to the wave that doubles the primitive cell. A point with * is interpolated, which is least sure for the lowest branches, and can make a real mode imaginary. Here the interpolation may well make the lowest modes too soft. Without the LO–TO splitting, its longitudinal modes may be too low at ζ = 0, and any interpolated point is less sure."]}, "run_times": {"this_property": ["r²SCAN+U single point, 98 runs (spin-polarised): from 38 s (16 atoms, 480 k-points) to 9.7 min (64 atoms, 120 k-points) on 16 vCPUs, summing to 6.2 h.", "r²SCAN+U single point, 14 runs (spin-polarised): from 4.5 min (64 atoms, 120 k-points) to 28 min (128 atoms, 72 k-points) on 32 vCPUs, summing to 3.1 h.", "phonopy, phonon spectrum and thermal properties from given force constants (8 atoms): 2 s on 4 vCPUs (AMD EPYC).", "phonopy, phonon density of states from given force constants (8 atoms): 2 s on 4 vCPUs (AMD EPYC).", "phonopy, phonon dispersion from given force constants (8 atoms): 2 s on 4 vCPUs (AMD EPYC).", "Together these used 199 vCPU-hours."]}}